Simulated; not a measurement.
{"formula": "HfSb", "space_group": "P2_13", "property": "surface energy and work function", "of": {"face": "(1 1 1)", "terminations": ["half a plane of Sb, with Hf at 0.32 Å beneath it as cut", "half a plane of Sb, with 3 Hf at 1.06 Å beneath it as cut"]}, "method": {"name": "r²SCAN on a slab", "program": "dft", "known_error": "In our r²SCAN tests, work functions were 0.2 eV too low on average and up to 0.7 (37 faces of 16 crystals), and five elements' mean surface energies within 21% of measurement; compounds' are untested."}, "notes": ["The surface stress is rough: in our test on one face of a metal, it went from 0.8 to 1.9 N/m with the mesh and the thickness.", "The cut leaves half of one plane on each side, and a face that ends in a whole plane can have very different values.", "The cut breaks 22.9 Hf–Sb (2.92 to 3.09 Å) and 11.0 Hf–Hf (3.45 Å) bonds per nm², for the two new faces together.", "The slab's two sides differ, so its energy and stress are their means, and any pair of numbers is in the order of the terminations.", "The slab is bare and stoichiometric. A learned potential (PET-OMat) chose its cut and starting positions, from which r²SCAN relaxed it, with its middle held. A reconstruction may have been missed, and no other thickness was tried.", "The values leave out spin–orbit coupling.", "The remaining notes are on the crystal's structure and ground state.", "A real form can lie above another if it is made at high pressure or temperature. DFT can also misrank two forms, as r²SCAN puts rutile above anatase, and hcp Co above bcc."], "values": {"mean_surface_energy_J_per_m2": 1.34, "work_function_eV": [4.06, 3.94], "mean_tensile_surface_stress_averaged_over_directions_N_per_m": 1.0, "outer_atoms_move_out_from_slab_middle_A": [{"Sb": -0.13}, {"Sb": 0.09}]}, "structure": {"cell": {"a": 5.611}, "sites": [["Hf", "4a", 0.1061, 0.1061, 0.1061], ["Sb", "4a", 0.4068, 0.4068, 0.4068]], "relaxed_in": "r²SCAN", "starting_structure": "a calculated one from the Materials Project", "slab": {"atoms": 64, "thickness_A": 13.0, "surface_cell": {"a": 7.94, "b": 13.74, "gamma": 90.0}}}, "ground_state": {"method": "r²SCAN", "program": "dft", "energy_above_hull_meV_per_atom": 12, "magnetic_order": "none"}, "notes_on_the_results": {"notes": ["Another cut of this face gives 1.3 J/m², as the mean of its two sides.", "The remaining notes are on the crystal's structure and ground state.", "The crystal lies 12 meV per atom above another structure of this formula, one from the Materials Project in space group Cmcm."]}, "run_times": {"this_property": ["The learned potential PET-OMat, first guess at the structure, which DFT may not use (8 atoms): 11 s on 4 vCPUs (AMD EPYC).", "The learned potential PET-OMat, screening and relaxations of candidate slabs, 3 runs (at most 112 atoms): from 41 s (1 face) to 2.6 min (8 faces) on 16 vCPUs (AMD EPYC), summing to 4.5 min.", "r²SCAN relaxation in a fixed cell, 4 runs (cell with vacuum): from 35 s (32 atoms, 25 k-points, 6 steps) to 5.8 min (64 atoms, 15 k-points, 6 steps) on 16 vCPUs (AMD EPYC), summing to 8.4 min.", "r²SCAN single point, 4 runs: from 61 s (24 atoms, 100 k-points, cell with vacuum) to 4.2 min (64 atoms, 28 k-points, cell with vacuum) on 16 vCPUs (AMD EPYC), summing to 8.4 min.", "r²SCAN single point, 4 runs: from 42 s (8 atoms, 1,029 k-points) to 2.3 min (32 atoms, 49 k-points, cell with vacuum) on 4 vCPUs, summing to 6.7 min.", "Together these used 6.1 vCPU-hours.", "These runs were for 4 cuts of its faces together."]}}